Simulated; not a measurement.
{"step": "SiHCl* → SiCl* + H*", "face": "CoSi₂(111)", "about": "Part of a network of reactions for the thermal atomic layer deposition of CoSi2 on itself. The slab was cut from the crystal at rev-vdW-DF2's lattice (a = 5.349 Å), and is 10.7 Å thick, with its lowest 50% of atoms held and Si outermost. In rev-vdW-DF2 it had the lowest surface energy of 18 endings of 9 low-index faces that aren't polar, each in its smallest cell, at chemical potentials midway between those of the film's equilibria with its two neighbouring solids. In rev-vdW-DF2's tests of this slab with Cl, CO and an adatom, a finer k-mesh than the energies' moved an energy of adsorption by up to 0.02 eV (1.6%), a wider cell (where the site was the same) by 0.01 eV (1.2%), and more held layers by 0.09 eV (7.5%), where the percentages are of those energies' mean size.", "method": "Plane-wave PAW DFT in our DFT code. rev-vdW-DF2 made the structures and vibrations, from starts that learned potentials proposed, and r²SCAN+rVV10, optB88-vdW and RPBE are single points on those structures. optB88-vdW is close kin to rev-vdW-DF2, so their agreement shows little, and RPBE has no dispersion, so it binds large fragments too weakly. A star marks what is adsorbed. Each fragment is alone in its cell on a clean face, where a film that grows is crowded and rough. Energies are electronic, with no zero-point energy unless they say so. The slab is Co36Si72, with its lowest 54 atoms held, in a cell of 1.12 nm² by 27.5 Å, with a dipole correction. Its k-mesh is 2×2 shifted for structures and 3×3 shifted for energies, which are extrapolated from a Gaussian smearing of 0.2 eV. Each energy had a search for lower electronic states. rev-vdW-DF2's also tested for a magnet, and the other methods have spin only where it found one. Wavenumbers are with the slab held still, so by the reduced mass the stretch of a bond to one of its atoms is too low, by up to about half where that atom is much the lighter. Reactants and products are each at their lowest found, and apart, from runs that aren't among those timed here. Atoms count as bonded within 1.22 times the sum of their covalent radii plus 0.1 Å, and hollows of different stacking aren't told apart.", "search": "The learned potential PET-MAD began 18 scans and 40 guesses with the bonds half made, and refined the lowest, which it also tried at 24 other places. Another learned potential climbed from 32 copies of the lowest tops. DFT tried 4 of the lowest paths, and a lower one may exist. Moves between sites and conformers are taken to be faster than the step. One calculator jumped between all these structures, which is the likely cause of any warning on its trajectory's energy.", "known_errors": ["Against 15 barriers of small molecules on Ru, Rh, Ir and NiAl, derived from measurements (three are those of functionals that match molecular beams, one of them RPBE), the mean absolute error was 0.41 eV (46% of the mean size) in rev-vdW-DF2, 0.50 (55%) in r²SCAN+rVV10, 0.35 (39%) in optB88-vdW and 0.16 (18%) in RPBE. On average rev-vdW-DF2 put the 7 from the gas 0.56 eV (77%) too low, the 5 splittings on the surface 0.29 eV (31%) too low and the 3 recombinations 0.28 eV (22%) too high. In rev-vdW-DF2, 29 differences between them of over 0.2 eV (0.87 on average) were 58% off, and 86% had the right sign. So rev-vdW-DF2 missed our pass mark (0.2 eV and 25%, with differences under 50% off and 85% right in sign). RPBE met it. Trends between faces are barely tested. No measured case had a halogen, a precursor or a large ligand, or was on Mo or a silicide.", "A random 162 steps were searched again on PET-MAD alone, about three times as hard and from another seed. In rev-vdW-DF2 its top was over 0.1 eV lower (about 14% of a typical barrier) in 24, and that much higher in 11. Only 10 of the lower ones were converged saddles that lead to the products, and those were at most 0.5 eV lower.", "As a test of the program alone, VASP made r²SCAN+rVV10 single points on the same structures for 1099 steps of smaller fragments without spin. Its barriers differed from our DFT code's by a mean 0.004 eV (0.6% of their mean size), and by at most 0.03."], "outcome": "The top is a saddle that was converged on DFT's forces, with a negative curvature along its mode. DFT relaxations from its two sides gave the structures before and after it. Those could stop at 0.05 eV/Å, so either may be a shelf and no true minimum.", "top_above_the_reactants_eV": {"rev-vdW-DF2": 0.88, "r²SCAN+rVV10": 0.92, "optB88-vdW": 0.96, "RPBE": 0.88, "range": "0.08 eV, 9% of their mean size (0.08 eV without RPBE)"}, "reaction_energy_eV": {"rev-vdW-DF2": -0.13, "r²SCAN+rVV10": -0.38, "optB88-vdW": 0.04, "RPBE": -0.29, "range": "0.42 eV, 200% of their mean size (0.42 eV without RPBE)", "signs": "differ"}, "rates": {"about": "By transition-state theory, at kT/h over the highest in free energy of the top and the two sides, with no tunnelling, diffusion or count of equivalent paths. Where two fragments meet, a constant is per site, and is to be multiplied by both coverages. The adsorbate's atoms vibrate harmonically on a rigid slab, with imaginary modes and those under 50 cm⁻¹ raised to that, which understates the entropy of what is loosely bound.", "°C": [200, 300, 400], "forward": {"rev-vdW-DF2_zero_point_change_to_the_top_eV": -0.1, "rev-vdW-DF2_prefactor_over_the_top_at_300_°C_per_s": "1.1e+13", "log10_rate_constant_per_s": {"rev-vdW-DF2": [4.6, 6.2, 7.2], "r²SCAN+rVV10": [4.3, 5.9, 7.0], "optB88-vdW": [3.9, 5.5, 6.7], "RPBE": [4.7, 6.2, 7.3], "range": [0.8, 0.7, 0.6], "range_without_RPBE": [0.7, 0.7, 0.5]}}, "backward": {"rev-vdW-DF2_zero_point_change_to_the_top_eV": -0.08, "rev-vdW-DF2_prefactor_over_the_top_at_300_°C_per_s": "3.1e+13", "log10_rate_constant_per_s": {"rev-vdW-DF2": [3.4, 5.2, 6.5], "r²SCAN+rVV10": [0.4, 2.7, 4.4], "optB88-vdW": [4.4, 6.0, 7.2], "RPBE": [1.8, 3.9, 5.4], "range": [4.0, 3.3, 2.8], "range_without_RPBE": [4.0, 3.3, 2.8]}}}, "in_rev-vdW-DF2": {"apart": {"SiHCl*": "Si to 1 Co and 2 Si", "H*": "H to 1 Co and 1 Si", "SiCl*": "Si to 3 Co and 4 Si"}, "along_the_path": {"before": {"eV_against_the_top_on_the_structures_mesh": -0.89, "parting_Si1–H2_Å": 1.49, "bonded": "Si to 1 Co and 2 Si"}, "top": {"eV_against_the_top_on_the_structures_mesh": 0.0, "parting_Si1–H2_Å": 1.97, "bonded": "Si to 1 Co and 2 Si; H to 1 Si"}, "after": {"eV_against_the_top_on_the_structures_mesh": -0.45, "parting_Si1–H2_Å": 2.96, "bonded": "Si to 1 Co and 2 Si; H to 1 Co and 1 Si"}}, "at_the_top": {"bonds_to_the_slab_Å": {"Si1–Co(s)": [2.27], "Si1–Si(s)": [2.39, 2.46], "H2–Si(s)": [1.76]}, "own_bonds_Å": {"Si1–Cl3": 2.08}, "bader_charge_e": -0.25, "bader_charges_e": {"Si1": 0.84, "H2": -0.36, "Cl3": -0.72}, "work_function_eV": {"clean": 5.15, "with_it": 5.15}, "d_band_centre_of_the_bonded_atoms_when_clean_eV": -1.26, "largest_move_of_a_slab_atom_Å": 0.09, "wavenumbers_cm-1": "952i 47 52 117 201 259 515 556 1181", "structure_Å": "Si1 0.00 0.00 1.46; H2 0.64 1.82 1.08; Cl3 -1.08 -0.37 3.20; Co(s) -0.74 -0.38 -0.65; Si(s) 1.27 -1.48 0.07; Si(s) -0.73 1.82 -0.03"}}, "run_times": ["a search for a fragment's poses with the learned potential PET-MAD (111 atoms): 219 s on 16 vCPUs (AMD EPYC).", "a search for a step's saddles with the learned potential PET-MAD (111 atoms): 1,737 s on 16 vCPUs (AMD EPYC).", "rev-vdW-DF2 search for a saddle and its ends in our DFT code, with the learned potential PET-MAD choosing the steps, 2 runs (111 atoms): 746 to 1,774 s each on 16 vCPUs (AMD EPYC).", "rev-vdW-DF2 relaxation of a slab in our DFT code (108 atoms): 32 s on 16 vCPUs (AMD EPYC).", "rev-vdW-DF2 single point on a slab in our DFT code, with a search for lower electronic states, 3 runs (108 to 111 atoms): 19 to 307 s each on 16 vCPUs (AMD EPYC).", "r²SCAN+rVV10 single point on a slab in our DFT code, with a search for lower electronic states, 2 runs (108 to 111 atoms): 115 to 248 s each on 16 vCPUs (AMD EPYC).", "optB88-vdW single point on a slab in our DFT code, with a search for lower electronic states, 2 runs (108 to 111 atoms): 45 to 56 s each on 16 vCPUs (AMD EPYC).", "RPBE single point on a slab in our DFT code, with a search for lower electronic states, 2 runs (108 to 111 atoms): 34 to 50 s each on 16 vCPUs (AMD EPYC).", "searches for saddles and their ends with a learned potential, and not DFT (111 atoms): 19 s on one shared H100.", "rev-vdW-DF2 force constants of an adsorbate by finite differences in our DFT code (111 atoms): 417 s on 16 vCPUs (AMD EPYC)."]}